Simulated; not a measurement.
{"formula": "Ta2Rh2InSb", "space_group": "I-42d", "property": "band gap under pressure", "method": {"name": "r²SCAN, from cells of slightly less and more volume with the shape and atoms relaxed, at 0 K", "program": "dft", "known_error": "In our tests of r²SCAN on nine mostly stiff crystals without moments, the gap's dE/d ln V was on average 1.0 eV from the measured one and its dE/dP 7 meV per GPa, though a soft crystal's error per GPa can be many times that."}, "notes": ["The slopes leave out spin–orbit coupling, which can change them.", "The remaining notes are on the crystal's structure and ground state.", "In an intermetallic compound, boride, carbide or silicide of a transition metal, the gap in r²SCAN can be too wide as well as too narrow."], "caution": "Some of these results are doubtful; see the notes after them.", "structure": {"cell": {"a": 6.15, "c": 12.325}, "sites": [["Ta", "8c", 0, 0, 0.2463], ["Rh", "8d", 0.2592, 0.25, 0.125], ["In", "4a", 0, 0, 0], ["Sb", "4b", 0, 0, 0.5]], "relaxed_in": "r²SCAN", "starting_structure": "a calculated one from the Open Quantum Materials Database"}, "values": {"gap_slope_with_pressure_meV_per_GPa": 1.5, "gap_slope_with_log_volume_eV": -0.27, "least_direct_gap_slope_with_log_volume_eV": -0.27, "hydrostatic_bulk_modulus_GPa": 178}, "ground_state": {"method": "r²SCAN", "program": "dft", "energy_above_hull_meV_per_atom": 19, "band_gap_eV": 0.92, "band_gap_with_spin_orbit_eV": 0.86, "magnetic_order": "none"}, "notes_on_the_results": {"notes": ["With 2% less and more volume (steps of 0.02 in ln V), and the shape and atoms relaxed, the pressure changes by +3.71 and −3.39 GPa, which is a bulk modulus of 178 GPa. Each 1% of volume changes a by 0.33% and c by 0.34%.", "The r²SCAN gap changes by +5 meV when squeezed and by −6 meV when stretched, so dE/d ln V is −0.27 eV and dE/dP is 1.5 meV per GPa.", "The gap stays direct, so the least direct gap has nearly the same slope.", "A slope of under 1 eV in the volume is within the method's error, so even its sign is unsure."]}, "run_times": {"this_property": ["r²SCAN relaxation in a fixed cell, 5 runs (12 atoms, 200 k-points): from 8 s (1 step) to 17 s (3 steps) on 16 vCPUs (AMD EPYC), summing to 62 s.", "r²SCAN single point with band energies, 3 runs (12 atoms, 5×5×5 k-mesh, bands at 31 k-points): 20 to 23 s each on 4 vCPUs (AMD EPYC), summing to 64 s.", "Together these used 21 vCPU-minutes."]}}